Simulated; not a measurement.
{"formula": "Ba2ZnIn3", "space_group": "Cm", "property": "orbital make-up of the electronic states", "method": {"name": "r²SCAN, with Löwdin's projections of the states", "program": "our DFT code", "known_error": "In our tests on 61 crystals, our DFT code and VASP agreed within 0.05 eV on a centre and 1 point on a share nine times in ten, but another choice of orbitals often changes a share by 10 to 60% of itself, and typically moves a centre by 0.1 eV, or by 0.3 for an early metal's d and 0.7 for a metal's p."}, "notes": ["Our DFT code projects the states on free atoms' orbitals, made orthogonal by Löwdin's method, and our own script averages over energy, so counts and shares are approximate.", "A shell's centre is the mean energy of the middle 80% of its filled states, over all its element's atoms, and its marks are the means around their 10% and 90% points. Its count includes its share of the bonds, so a formally empty shell has one too.", "In our tests against measurement (in arXiv:1505.05245 and arXiv:2007.11150), r²SCAN put the d states of Zn and Cd 1.6 to 3.2 eV too high.", "Energies are from the Fermi level, and states are counted down to −17 eV. A shell may have gaps between its marks, so its centre is a mean and needn't be a level. Weight in a distant band can pull a mark far out, and the centre too.", "Densities of states are of both spins, and are converged to about 5%, except beside narrow peaks and in dips. Those at the Fermi level are averaged over about 0.1 eV, so beside a steep edge they take in its tail.", "The rest of the states lies in shells that aren't named, such as most elements' outer s, or in no orbital, as between the atoms. Most metals' empty p shells aren't projected on, so their neighbours' counts and shares take in part of that weight.", "The empty d shell of Ba is projected on for the shares, and not for the counts.", "The d shell of Ba is wide enough to take in part of the neighbours' states, so its weight at the Fermi level can be too high.", "These states are calculated without spin–orbit coupling, which would split Ba 5p and In 5p."], "structure": {"cell": {"a": 12.029, "b": 5.131, "c": 8.532, "beta": 135.03}, "sites": [["Ba", "2a", 0, 0, 0], ["Ba", "2a", 0.1038, 0, 0.6036], ["Zn", "2a", 0.3846, 0, 0.5588], ["In", "2a", 0.3907, 0, 0.2138], ["In", "2a", 0.7012, 0, 0.01], ["In", "2a", 0.7219, 0, 0.4019]], "relaxed_in": "r²SCAN", "starting_structure": "a calculated one from the Alexandria database"}, "values": {"filled_shells": {"Ba 5p": {"electrons_per_atom": 6.0, "centre_eV": -13.87, "lower_mark_eV": -14.2, "upper_mark_eV": -13.5}, "Zn 3d": {"electrons_per_atom": 10.0, "centre_eV": -7.03, "lower_mark_eV": -7.1, "upper_mark_eV": -6.9}, "In 5s": {"electrons_per_atom": 1.4, "centre_eV": -5.23, "lower_mark_eV": -7.2, "upper_mark_eV": -2.3}, "In 5p": {"electrons_per_atom": 2.7, "centre_eV": -1.79, "lower_mark_eV": -6.6, "upper_mark_eV": -0.3}}, "states_at_the_fermi_level_per_eV_per_atom": 0.43, "mean_states_per_eV_per_atom_in_ranges_from_the_fermi_level": {"−1.5 to 0 eV": 0.69, "−0.3 to 0 eV": 0.73, "0 to 0.3 eV": 0.31, "0 to 1.5 eV": 0.48}, "shares_at_the_fermi_level_percent": {"In 5p": 52, "Ba 5d": 36, "In 5s": 3, "the rest": 9}, "states_at_the_fermi_level_per_eV_per_atom_of_its_element": {"Ba 5d": 0.46, "Zn 3d": 0.007, "In 5s": 0.025, "In 5p": 0.45}}, "ground_state": {"method": "r²SCAN", "program": "our DFT code", "energy_above_hull_meV_per_atom": 16, "magnetic_order": "none"}, "notes_on_the_results": {"notes": ["Within 1.5 eV of the Fermi level the density of states, per eV and atom and averaged over about 0.1 eV, is highest (1.07) at +1.45 eV. Within 1.5 eV of the Fermi level it is lowest (0.16) at +0.60 eV."]}, "run_times": {"this_property": ["Our DFT code, r²SCAN single point with density of states, 2 runs (6 atoms, 8×8×8 k-mesh, 15×15×15 k-mesh for the density of states): 72 to 89 s each on 16 vCPUs (AMD EPYC).", "Of these, the runs added for the analysis of the shells (methods run: r²SCAN) used 24 vCPU-minutes.", "Of these, the runs added for the analysis of the Fermi level (methods run: r²SCAN) used 19 vCPU-minutes.", "A calculation may also rest on runs that weren't added for it."]}}